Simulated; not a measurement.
{"material": "amorphous SiO₂/largely crystalline HfO₂ with an oxide layer of 75% Sn and 25% Ge", "family": "dipole layers between amorphous silica and largely crystalline hafnia", "design": {"dopant": "Sn", "codopant": "Ge", "share": 25}, "added_cations_1e14_per_cm2": {"Ge": 1.81, "Sn": 5.44}, "method": "Learned potentials made this structure. NEP89 quenched the two films, and PET-MAD relaxed them, and then, with every mass set to 25 u, melted the middle of the stack at 5000 K, held it at 3200 K for 4.5 ps, cooled it to 1400 K in 9 ps and then to 100 K, and relaxed it. r²SCAN at 500 eV (PAW, Γ point, dipole correction) then relaxed it for up to 12 steps, towards 0.12 eV/Å. Atoms tagged 0 stayed where the potentials put them, and those tagged 2 moved as one body. The undoped stacks' and crystalline oxides' values were calculated beforehand in the DFT code, with the same PAW files. A threshold shift is the vacuum step of a blank, which is the same stack with a layer of HfO₂, less this stack's.", "check_against_measurements": "This method missed its check: for six elements, differences between mean shifts were 0.32 V off, where 0.25 was allowed and predicting no change gives 0.44. That supports a large change's direction, and not its size. The other quantities are unchecked. No measured shift was compared for Ge. No measured shift was compared for Sn.", "limits": "There is no silicon channel, gate metal or fixed charge, and the layer was put at the interface by hand. The potentials have no explicit long-range electrostatics. PET-MAD's energies favour large dipoles more than r²SCAN's do, so it probably exaggerates differences between layers. The slab's free faces can set its gap. The melt's height is fixed by an assumed volume for each oxide, which the added thickness mostly repeats.", "note": "This is one small glass. Its step scatters from glass to glass by 0.6 to 1.2 V, depending on the layer, so only the mean of many is a prediction. A state's shares are as the DFT code divides it among the atoms, and another division would give other shares.", "zero_of_the_shifts": "The blank only adds HfO₂ to HfO₂, which should shift nothing, yet its vacuum step lies 0.26 ± 0.05 V from that of the stack with no layer, for an unknown cause. So the zero of these shifts is unsure by about that much, and those from the blank were mostly more negative than the measured ones.", "threshold_shift_of_all_cells_V": {"mean": 0.03, "standard_error": 0.074, "cells": 123, "mean_from_the_stack_with_no_layer": 0.295}, "r2SCAN": {"vacuum_step_hafnia_less_silica_eV": -1.62, "slab_gap_eV": 2.211, "highest_filled_state_shares": {"O": 0.5, "Si": 0.02, "Hf": 0.0, "Sn": 0.47, "Ge": 0.0}, "lowest_empty_state_shares": {"O": 0.56, "Si": 0.02, "Hf": 0.07, "Sn": 0.32, "Ge": 0.03}, "threshold_shift_V": 0.613, "largest_force_left_eV_per_angstrom": 0.244, "dopants": {"Ge": {"effective_coordination_number": 3.97, "oxygen_bond_angstrom": 1.746, "share_of_its_oxygens_on_Si": 0.25, "share_of_its_oxygens_on_Hf": 0.12}, "Sn": {"effective_coordination_number": 4.28, "oxygen_bond_angstrom": 2.037, "share_of_its_oxygens_on_Si": 0.38, "share_of_its_oxygens_on_Hf": 0.38}}, "Si_O_Si_bridges": 42, "oxygens_on_one_Si": 13, "O_O_bonds": 1}, "structure_from_the_learned_potentials": {"cell_angstrom": [10.5, 10.5, 29.0], "elements": "O Si O Si O O O O O O Si O Si O O O O Si O Si O O O Si O O Si O O O O Si Si Si O O Si O Si O O O O O O O Si Si Si O Si O Si Si O Si O O O O Si O Si Si O O O O O O Si O O Hf O O Hf Hf Hf Hf O Hf O O Hf O Hf Hf Hf Hf O Hf O O O Hf O O Hf Hf O O O O O O O O O O O Hf Hf O O O O O Hf O Hf Hf O Hf Hf O O O Hf O O O O O O O Hf O O O O O O O O O O O O O O O O O Sn O Ge Sn O O O Sn Sn O Ge Sn Sn O", "tags": "011100111010010010100100011001100000111000110001110100000111101111111011211212222112122221111221122112222122121211212221211211122221121111121211111111111111111111111111", "positions_angstrom": [[3.092, 1.121, 7.509], [7.33, 10.246, 10.531], [5.258, 5.953, 9.869], [6.023, 0.95, 14.697], [2.183, 6.984, 5.718], [3.866, 6.94, 7.759], [1.622, 2.417, 9.255], [9.794, 8.255, 9.698], [2.576, 9.426, 12.053], [9.058, 6.115, 8.427], [1.555, 10.388, 11.22], [5.565, 9.463, 7.351], [1.804, 0.98, 8.475], [0.299, 5.958, 10.396], [3.583, 2.873, 5.695], [0.832, 9.074, 6.357], [7.841, 5.219, 12.655], [8.568, 6.41, 6.917], [1.925, 10.334, 9.624], [7.041, 9.083, 7.913], [3.903, 4.361, 7.992], [6.417, 9.985, 14.13], [1.005, 6.893, 8.03], [4.42, 4.039, 6.478], [9.868, 6.897, 6.028], [4.345, 0.869, 14.867], [5.997, 2.023, 11.781], [9.535, 0.22, 5.349], [8.294, 2.97, 7.978], [9.761, 2.907, 10.323], [4.452, 2.393, 11.886], [8.001, 0.454, 5.881], [0.483, 0.132, 6.083], [3.167, 1.306, 5.904], [6.786, 10.088, 5.143], [8.024, 4.979, 6.294], [1.714, 5.613, 11.08], [5.219, 6.521, 17.936], [0.619, 7.075, 15.11], [7.524, 7.674, 7.159], [7.779, 2.079, 5.703], [0.487, 0.898, 7.53], [6.898, 9.078, 9.493], [6.453, 2.059, 13.464], [7.997, 10.326, 7.41], [5.934, 3.531, 6.685], [3.774, 6.914, 6.114], [8.315, 2.471, 9.65], [0.871, 2.735, 10.656], [0.135, 9.776, 11.595], [7.532, 3.424, 6.627], [5.726, 7.503, 12.113], [3.947, 5.738, 8.865], [5.308, 9.598, 5.754], [4.627, 8.132, 5.403], [0.841, 7.464, 6.506], [4.285, 0.281, 5.337], [8.263, 0.843, 9.768], [1.333, 1.467, 11.608], [8.158, 9.396, 11.612], [9.546, 8.679, 11.255], [4.343, 5.45, 5.65], [10.311, 6.813, 9.145], [5.828, 6.048, 11.401], [7.05, 2.841, 10.728], [3.734, 8.24, 14.058], [1.471, 4.038, 11.476], [2.744, 5.685, 9.879], [7.495, 5.678, 11.292], [1.712, 0.873, 5.272], [2.454, 8.107, 13.036], [5.25, 4.918, 12.412], [3.676, 3.149, 21.85], [9.15, 6.767, 19.784], [4.488, 3.673, 14.966], [8.876, 8.396, 23.804], [3.765, 6.687, 16.285], [10.173, 3.144, 23.433], [2.262, 8.397, 22.332], [4.925, 3.145, 23.434], [6.396, 10.145, 22.042], [6.402, 1.494, 18.21], [5.025, 1.445, 19.854], [8.925, 6.644, 21.847], [9.228, 10.02, 19.586], [8.876, 1.398, 23.804], [10.173, 6.644, 23.432], [10.174, 10.144, 23.433], [7.51, 1.395, 22.329], [1.26, 4.805, 18.466], [7.756, 8.477, 20.174], [3.966, 3.193, 19.755], [5.399, 3.263, 18.163], [8.925, 10.144, 21.847], [3.627, 8.398, 23.808], [6.475, 4.968, 18.608], [0.006, 0.352, 17.588], [3.626, 4.902, 23.808], [2.26, 4.898, 22.333], [6.482, 8.335, 18.334], [5.074, 8.317, 19.81], [0.817, 4.895, 23.855], [3.626, 1.398, 23.807], [8.876, 4.896, 23.805], [1.148, 6.647, 22.044], [2.635, 8.438, 20.187], [8.927, 3.145, 21.846], [6.07, 8.394, 23.852], [10.304, 1.273, 20.049], [6.398, 3.144, 22.044], [0.042, 3.061, 18.262], [4.924, 10.144, 23.434], [1.305, 1.507, 18.686], [10.274, 8.352, 19.54], [6.069, 1.395, 23.855], [9.168, 10.451, 15.036], [1.147, 3.145, 22.045], [1.148, 10.147, 22.044], [7.511, 4.895, 22.329], [5.505, 10.186, 18.208], [2.26, 1.396, 22.333], [3.75, 6.723, 19.727], [8.153, 9.62, 17.883], [7.51, 8.396, 22.329], [3.954, 10.108, 19.697], [3.717, 8.555, 16.722], [7.978, 3.485, 17.952], [3.676, 10.146, 21.849], [4.924, 6.644, 23.433], [6.397, 6.644, 22.042], [3.676, 6.648, 21.848], [5.024, 4.982, 20.009], [7.726, 4.763, 20.214], [0.818, 8.395, 23.856], [2.858, 0.281, 17.99], [10.156, 2.494, 15.526], [9.136, 3.116, 19.73], [5.327, 6.329, 14.954], [10.258, 5.052, 19.826], [0.818, 1.394, 23.857], [2.476, 4.924, 20.238], [6.069, 4.894, 23.855], [10.427, 5.341, 17.035], [7.787, 1.437, 19.771], [2.548, 1.366, 20.265], [9.692, 7.369, 12.15], [6.617, 1.369, 16.144], [7.727, 4.686, 15.241], [10.195, 7.93, 16.136], [6.11, 0.476, 11.269], [7.883, 7.675, 14.218], [2.687, 6.21, 18.029], [10.171, 5.922, 14.368], [1.141, 8.189, 13.998], [6.036, 4.533, 14.218], [2.259, 6.672, 12.206], [10.427, 0.797, 15.86], [9.203, 3.978, 16.364], [1.554, 0.495, 15.254], [1.992, 6.339, 15.517], [7.791, 6.606, 18.305], [3.21, 2.719, 13.588], [8.45, 8.863, 15.917], [6.561, 8.363, 16.256], [8.872, 6.508, 13.38], [5.82, 8.096, 14.03], [3.185, 10.296, 16.075], [2.533, 3.171, 18.293]]}, "structure_after_r2SCAN": {"cell_angstrom": [10.5, 10.5, 29.0], "elements": "O Si O Si O O O O O O Si O Si O O O O Si O Si O O O Si O O Si O O O O Si Si Si O O Si O Si O O O O O O O Si Si Si O Si O Si Si O Si O O O O Si O Si Si O O O O O O Si O O Hf O O Hf Hf Hf Hf O Hf O O Hf O Hf Hf Hf Hf O Hf O O O Hf O O Hf Hf O O O O O O O O O O O Hf Hf O O O O O Hf O Hf Hf O Hf Hf O O O Hf O O O O O O O Hf O O O O O O O O O O O O O O O O O Sn O Ge Sn O O O Sn Sn O Ge Sn Sn O", "tags": "011100111010010010100100011001100000111000110001110100000111101111111011211212222112122221111221122112222122121211212221211211122221121111121211111111111111111111111111", "positions_angstrom": [[3.092, 1.121, 7.509], [7.277, 10.284, 10.48], [5.335, 5.969, 9.707], [6.101, 0.95, 14.368], [2.183, 6.984, 5.718], [3.866, 6.94, 7.759], [1.605, 2.423, 9.239], [9.777, 8.312, 9.59], [2.381, 9.38, 12.075], [9.058, 6.115, 8.427], [1.541, 10.454, 11.195], [5.565, 9.463, 7.351], [1.804, 0.98, 8.475], [0.3, 5.994, 10.384], [3.583, 2.873, 5.695], [0.832, 9.074, 6.357], [8.117, 5.24, 12.21], [8.568, 6.41, 6.917], [1.999, 10.354, 9.627], [7.041, 9.083, 7.913], [3.903, 4.361, 7.992], [6.427, 10.04, 13.673], [1.005, 6.893, 8.03], [4.42, 4.039, 6.478], [9.868, 6.897, 6.028], [4.453, 0.904, 14.639], [5.934, 2.128, 11.572], [9.535, 0.22, 5.349], [8.294, 2.97, 7.978], [9.764, 2.891, 10.319], [4.395, 2.489, 11.765], [8.001, 0.454, 5.881], [0.483, 0.132, 6.083], [3.167, 1.306, 5.904], [6.786, 10.088, 5.143], [8.024, 4.979, 6.294], [1.708, 5.622, 11.068], [5.357, 6.463, 17.451], [0.658, 6.608, 15.064], [7.524, 7.674, 7.159], [7.779, 2.079, 5.703], [0.487, 0.898, 7.53], [6.866, 9.08, 9.482], [6.48, 2.167, 13.221], [7.997, 10.326, 7.41], [5.934, 3.531, 6.685], [3.774, 6.914, 6.114], [8.328, 2.482, 9.604], [0.876, 2.75, 10.646], [0.004, 10.078, 11.355], [7.532, 3.424, 6.627], [5.735, 7.533, 11.891], [3.947, 5.738, 8.865], [5.308, 9.598, 5.754], [4.627, 8.132, 5.403], [0.841, 7.464, 6.506], [4.285, 0.281, 5.337], [8.251, 0.859, 9.748], [1.433, 1.533, 11.619], [8.109, 9.414, 11.551], [9.547, 8.843, 11.117], [4.343, 5.45, 5.65], [10.301, 6.84, 9.127], [5.979, 6.098, 11.182], [7.017, 2.918, 10.564], [3.732, 8.301, 13.99], [1.454, 4.059, 11.455], [2.785, 5.69, 9.914], [7.662, 5.912, 10.97], [1.712, 0.873, 5.272], [2.336, 8.056, 13.048], [5.53, 4.871, 12.13], [3.775, 3.104, 21.296], [9.268, 6.75, 19.24], [4.558, 3.82, 14.777], [8.976, 8.35, 23.25], [3.907, 6.62, 15.807], [10.272, 3.099, 22.879], [2.361, 8.352, 21.778], [5.024, 3.1, 22.88], [6.496, 10.1, 21.488], [6.535, 1.435, 17.777], [5.125, 1.394, 19.36], [9.025, 6.599, 21.293], [9.358, 9.988, 19.11], [8.975, 1.352, 23.25], [10.272, 6.599, 22.878], [10.274, 10.099, 22.879], [7.61, 1.35, 21.775], [1.471, 4.718, 17.924], [7.863, 8.423, 19.643], [4.105, 3.144, 19.22], [5.55, 3.209, 17.672], [9.024, 10.098, 21.293], [3.727, 8.352, 23.254], [6.613, 4.916, 18.079], [0.154, 0.271, 17.002], [3.726, 4.856, 23.255], [2.36, 4.853, 21.779], [6.563, 8.296, 17.853], [5.191, 8.269, 19.336], [0.917, 4.85, 23.301], [3.726, 1.353, 23.253], [8.976, 4.851, 23.251], [1.247, 6.602, 21.49], [2.738, 8.385, 19.638], [9.026, 3.1, 21.292], [6.169, 8.349, 23.299], [10.434, 1.264, 19.456], [6.498, 3.099, 21.49], [0.166, 3.016, 17.619], [5.024, 10.099, 22.88], [1.45, 1.44, 18.074], [10.4, 8.339, 19.077], [6.168, 1.349, 23.301], [9.363, 10.179, 14.509], [1.247, 3.1, 21.491], [1.247, 10.102, 21.49], [7.611, 4.85, 21.775], [5.642, 10.147, 17.753], [2.359, 1.351, 21.779], [3.885, 6.692, 19.197], [8.275, 9.594, 17.423], [7.61, 8.35, 21.776], [4.029, 10.047, 19.134], [3.87, 8.447, 16.54], [8.147, 3.406, 17.46], [3.775, 10.101, 21.295], [5.023, 6.599, 22.879], [6.496, 6.599, 21.488], [3.776, 6.603, 21.295], [5.155, 4.936, 19.483], [7.864, 4.728, 19.67], [0.918, 8.35, 23.303], [2.977, 0.227, 17.414], [10.215, 2.309, 14.873], [9.29, 3.075, 19.191], [5.504, 6.325, 14.55], [10.374, 5.026, 19.156], [0.918, 1.349, 23.303], [2.589, 4.836, 19.69], [6.168, 4.849, 23.301], [10.782, 5.167, 16.261], [7.907, 1.408, 19.329], [2.634, 1.3, 19.699], [9.967, 7.634, 12.065], [6.834, 1.335, 15.747], [7.847, 4.6, 14.952], [10.17, 7.53, 16.049], [6.028, 0.566, 11.101], [8.036, 7.558, 13.915], [2.792, 6.17, 17.542], [10.289, 5.71, 13.938], [1.134, 8.023, 14.122], [6.175, 4.456, 13.937], [2.266, 6.654, 12.194], [10.589, 0.634, 15.259], [9.397, 3.774, 15.854], [1.739, 0.382, 14.701], [2.212, 6.053, 15.048], [7.918, 6.578, 17.767], [3.23, 2.777, 13.522], [8.674, 8.703, 15.579], [6.678, 8.43, 15.789], [9.088, 6.505, 13.002], [6.021, 8.12, 13.761], [3.3, 10.021, 15.533], [2.689, 3.096, 17.73]]}, "run_times": ["melt and quench of 2 cells with the learned potential PET-MAD, 64 runs (168 atoms): 3,478 to 8,667 s each on 4 vCPUs (AMD EPYC).", "r²SCAN relaxation, 128 runs (168 atoms): 98 to 833 s each on 16 vCPUs (AMD EPYC, Intel Xeon).", "HSE06 single point, 4 runs (168 atoms): 520 to 907 s each on 16 vCPUs (AMD EPYC, Intel Xeon)."]}